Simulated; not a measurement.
{"formula": "TlCdZrF7", "space_group": "Cmcm", "property": "infrared spectrum", "method": {"name": "r²SCAN, from the harmonic vibrations at Γ and the Born charges", "program": "dft", "known_error": "In our tests of r²SCAN on 200 measured infrared and Raman lines of 41 crystals, half of the frequencies were within 1.6% and nine in ten within 7%, soft ones worst, but no intensity was compared with a measurement."}, "notes": ["By symmetry, the optical modes are 9Ag + 8B1g + 3B2g + 7B3g, seen in Raman spectra alone; 8B1u + 10B2u + 8B3u, seen in infrared spectra alone; and 4Au, seen in neither.", "Only a few kinds of bond are examined in naming a mode's motion, so it may also stretch others.", "The lines are at their harmonic, transverse frequencies, and a negative one is imaginary. Stability away from Γ wasn't calculated. Intensities are areas, averaged over directions and for a mole of the formula as it's written. A relative one has the largest as 100, and is null where symmetry forbids the line. Brackets give the direction of the field that is absorbed. Only the main shares of the kinetic energy are given.", "The values leave out spin–orbit coupling.", "The remaining notes are on the crystal's structure and ground state.", "The gap of a halide in r²SCAN is typically 25 to 35% too narrow, by our tests.", "With spin–orbit coupling a gap in r²SCAN is usually too narrow, so it needn't be nearer the real one than the gap without."], "values": {"infrared_active_lines": 26, "strongest_line_cm-1": null, "as_calculated_for_the_unstable_structure": {"strongest_line_cm-1": 497, "its_intensity_km_per_mol": 743, "total_intensity_km_per_mol": 3100, "highest_polar_longitudinal_frequency_cm-1": 592, "lines": [{"frequency_cm-1": -43, "symmetry": "B3g", "relative_intensity": null, "raman_active": true, "kinetic_energy": "F 99%"}, {"frequency_cm-1": -29, "symmetry": "B1u (∥ c)", "relative_intensity": 0, "raman_active": false, "kinetic_energy": "F 99%"}, {"frequency_cm-1": 4, "symmetry": "B1u (∥ c)", "relative_intensity": 6, "raman_active": false, "kinetic_energy": "Tl 62%, F 19%"}, {"frequency_cm-1": 22, "symmetry": "Au", "relative_intensity": null, "raman_active": false, "kinetic_energy": "Tl 99%"}, {"frequency_cm-1": 33, "symmetry": "B1u (∥ c)", "relative_intensity": 0, "raman_active": false, "kinetic_energy": "Tl 79%, F 21%"}, {"frequency_cm-1": 36, "symmetry": "B2g", "relative_intensity": null, "raman_active": true, "kinetic_energy": "F 100%"}, {"frequency_cm-1": 36, "symmetry": "B3u (∥ a)", "relative_intensity": 3, "raman_active": false, "kinetic_energy": "Tl 61%, F 20%"}, {"frequency_cm-1": 43, "symmetry": "B1g", "relative_intensity": null, "raman_active": true, "kinetic_energy": "Cd 38%, F 32%, Zr 29%"}, {"frequency_cm-1": 47, "symmetry": "B2u (∥ b)", "relative_intensity": 7, "raman_active": false, "kinetic_energy": "Tl 62%, F 25%"}, {"frequency_cm-1": 52, "symmetry": "B1u (∥ c)", "relative_intensity": 0, "raman_active": false, "kinetic_energy": "F 79%, Tl 20%"}, {"frequency_cm-1": 57, "symmetry": "Ag", "relative_intensity": null, "raman_active": true, "kinetic_energy": "F 38%, Cd 36%, Zr 27%"}, {"frequency_cm-1": 58, "symmetry": "B2u (∥ b)", "relative_intensity": 0, "raman_active": false, "kinetic_energy": "Tl 97%"}, {"frequency_cm-1": 63, "symmetry": "Au", "relative_intensity": null, "raman_active": false, "kinetic_energy": "F 99%"}, {"frequency_cm-1": 77, "symmetry": "B3g", "relative_intensity": null, "raman_active": true, "kinetic_energy": "Cd 49%, Zr 27%, F 24%"}, {"frequency_cm-1": 88, "symmetry": "B2g", "relative_intensity": null, "raman_active": true, "kinetic_energy": "F 100%"}, {"frequency_cm-1": 97, "symmetry": "B3g", "relative_intensity": null, "raman_active": true, "kinetic_energy": "F 89%"}, {"frequency_cm-1": 97, "symmetry": "Au", "relative_intensity": null, "raman_active": false, "kinetic_energy": "F 100%"}, {"frequency_cm-1": 116, "symmetry": "B3u (∥ a)", "relative_intensity": 14, "raman_active": false, "kinetic_energy": "F 77%, Cd 22%"}, {"frequency_cm-1": 125, "symmetry": "Ag", "relative_intensity": null, "raman_active": true, "kinetic_energy": "F 79%, Cd 20%"}, {"frequency_cm-1": 125, "symmetry": "B1g", "relative_intensity": null, "raman_active": true, "kinetic_energy": "F 79%, Cd 19%"}, {"frequency_cm-1": 136, "symmetry": "B2u (∥ b)", "relative_intensity": 8, "raman_active": false, "kinetic_energy": "F 65%, Cd 32%"}, {"frequency_cm-1": 145, "symmetry": "B3u (∥ a)", "relative_intensity": 0, "raman_active": false, "kinetic_energy": "F 96%"}, {"frequency_cm-1": 151, "symmetry": "B1g", "relative_intensity": null, "raman_active": true, "kinetic_energy": "F 99%"}, {"frequency_cm-1": 157, "symmetry": "B1u (∥ c)", "relative_intensity": 30, "raman_active": false, "kinetic_energy": "Cd 53%, F 47%"}, {"frequency_cm-1": 161, "symmetry": "B3g", "relative_intensity": null, "raman_active": true, "kinetic_energy": "F 60%, Cd 27%"}, {"frequency_cm-1": 187, "symmetry": "Au", "relative_intensity": null, "raman_active": false, "kinetic_energy": "F 100%"}, {"frequency_cm-1": 188, "symmetry": "B2u (∥ b)", "relative_intensity": 2, "raman_active": false, "kinetic_energy": "Cd 38%, F 34%, Zr 28%"}, {"frequency_cm-1": 190, "symmetry": "B1u (∥ c)", "relative_intensity": 0, "raman_active": false, "kinetic_energy": "F 98%"}, {"frequency_cm-1": 194, "symmetry": "Ag", "relative_intensity": null, "raman_active": true, "kinetic_energy": "Cd 43%, F 32%, Zr 25%"}, {"frequency_cm-1": 198, "symmetry": "B3g", "relative_intensity": null, "raman_active": true, "kinetic_energy": "F 96%"}, {"frequency_cm-1": 217, "symmetry": "B3u (∥ a)", "relative_intensity": 3, "raman_active": false, "kinetic_energy": "Cd 40%, F 34%, Zr 26%"}, {"frequency_cm-1": 223, "symmetry": "B2g", "relative_intensity": null, "raman_active": true, "kinetic_energy": "F 100%"}, {"frequency_cm-1": 228, "symmetry": "B1g", "relative_intensity": null, "raman_active": true, "kinetic_energy": "F 41%, Cd 38%, Zr 20%"}, {"frequency_cm-1": 247, "symmetry": "B1u (∥ c)", "relative_intensity": 7, "raman_active": false, "kinetic_energy": "Zr 52%, F 33%"}, {"frequency_cm-1": 291, "symmetry": "B3u (∥ a)", "relative_intensity": 32, "raman_active": false, "kinetic_energy": "F 77%, Zr 23%"}, {"frequency_cm-1": 292, "symmetry": "B3g", "relative_intensity": null, "raman_active": true, "kinetic_energy": "F 57%, Zr 27%, Cd 16%"}, {"frequency_cm-1": 297, "symmetry": "B1g", "relative_intensity": null, "raman_active": true, "kinetic_energy": "F 78%, Zr 22%"}, {"frequency_cm-1": 317, "symmetry": "B2u (∥ b)", "relative_intensity": 37, "raman_active": false, "kinetic_energy": "F 71%, Zr 27%"}, {"frequency_cm-1": 321, "symmetry": "Ag", "relative_intensity": null, "raman_active": true, "kinetic_energy": "F 73%, Zr 26%"}, {"frequency_cm-1": 329, "symmetry": "B3u (∥ a)", "relative_intensity": 0, "raman_active": false, "kinetic_energy": "F 98%", "motion": "stretches Zr–F"}, {"frequency_cm-1": 332, "symmetry": "B1g", "relative_intensity": null, "raman_active": true, "kinetic_energy": "F 99%", "motion": "stretches Zr–F"}, {"frequency_cm-1": 369, "symmetry": "B2u (∥ b)", "relative_intensity": 2, "raman_active": false, "kinetic_energy": "F 98%", "motion": "stretches Zr–F"}, {"frequency_cm-1": 373, "symmetry": "Ag", "relative_intensity": null, "raman_active": true, "kinetic_energy": "F 99%", "motion": "stretches Zr–F"}, {"frequency_cm-1": 380, "symmetry": "B3u (∥ a)", "relative_intensity": 28, "raman_active": false, "kinetic_energy": "F 94%"}, {"frequency_cm-1": 381, "symmetry": "B1g", "relative_intensity": null, "raman_active": true, "kinetic_energy": "F 94%"}, {"frequency_cm-1": 403, "symmetry": "B3u (∥ a)", "relative_intensity": 55, "raman_active": false, "kinetic_energy": "F 79%, Zr 20%", "motion": "stretches Zr–F"}, {"frequency_cm-1": 406, "symmetry": "B1g", "relative_intensity": null, "raman_active": true, "kinetic_energy": "F 77%, Zr 22%", "motion": "stretches Zr–F"}, {"frequency_cm-1": 411, "symmetry": "Ag", "relative_intensity": null, "raman_active": true, "kinetic_energy": "F 87%", "motion": "stretches Zr–F"}, {"frequency_cm-1": 418, "symmetry": "B2u (∥ b)", "relative_intensity": 56, "raman_active": false, "kinetic_energy": "F 85%", "motion": "stretches Zr–F"}, {"frequency_cm-1": 422, "symmetry": "B2u (∥ b)", "relative_intensity": 7, "raman_active": false, "kinetic_energy": "F 98%"}, {"frequency_cm-1": 446, "symmetry": "Ag", "relative_intensity": null, "raman_active": true, "kinetic_energy": "F 100%"}, {"frequency_cm-1": 479, "symmetry": "Ag", "relative_intensity": null, "raman_active": true, "kinetic_energy": "F 93%", "motion": "stretches Zr–F"}, {"frequency_cm-1": 497, "symmetry": "B1u (∥ c)", "relative_intensity": 100, "raman_active": false, "kinetic_energy": "F 80%, Zr 20%", "motion": "stretches Zr–F"}, {"frequency_cm-1": 511, "symmetry": "B3g", "relative_intensity": null, "raman_active": true, "kinetic_energy": "F 75%, Zr 25%", "motion": "stretches Zr–F"}, {"frequency_cm-1": 541, "symmetry": "B2u (∥ b)", "relative_intensity": 17, "raman_active": false, "kinetic_energy": "F 98%", "motion": "stretches Zr–F"}, {"frequency_cm-1": 580, "symmetry": "B2u (∥ b)", "relative_intensity": 0, "raman_active": false, "kinetic_energy": "F 100%", "motion": "stretches Zr–F"}, {"frequency_cm-1": 590, "symmetry": "Ag", "relative_intensity": null, "raman_active": true, "kinetic_energy": "F 100%", "motion": "stretches Zr–F"}]}}, "structure": {"cell": {"a": 6.835, "b": 11.073, "c": 8.512}, "sites": [["Tl", "4a", 0, 0, 0], ["Cd", "4c", 0, 0.3077, 0.25], ["Zr", "4c", 0, 0.693, 0.25], ["F", "4c", 0, 0.5094, 0.25], ["F", "8f", 0, 0.2962, 0.5132], ["F", "8g", 0.1774, 0.8493, 0.25], ["F", "8g", 0.2043, 0.1413, 0.25]], "relaxed_in": "r²SCAN", "starting_structure": "a calculated one from the Materials Project"}, "ground_state": {"method": "r²SCAN", "program": "dft", "energy_above_hull_meV_per_atom": 2, "magnetic_order": "none"}, "notes_on_the_results": {"notes": ["No line or strength counts as a value, since the structure is unstable.", "The Born charges, as means over directions and each element's atoms, are 1.64 for Tl, 2.57 for Cd, 4.77 for Zr and −1.28 for F. A line's dipole needn't follow from the mean Born charges, since their principal values run from 1.19 to 2.05 for Tl and from −2.37 to −0.63 for F.", "An imaginary frequency means that in r²SCAN the crystal would distort along that vibration. Moving the atoms along the vibration at 43i cm⁻¹ would lower the space group to C2/m."]}, "run_times": {"this_property": ["r²SCAN DFPT Γ-point phonons, permittivity and Born charges with their ground state (20 atoms, 36 k-points, further k-points of its own for the field's response): 85 s on 16 vCPUs (Intel Xeon)."]}}